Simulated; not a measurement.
{"formula": "Y6ScSe8", "space_group": "Fm-3m", "property": "relaxed structure and formation energy", "method": {"name": "r²SCAN+rVV10", "program": "dft"}, "notes": ["A learned potential took the relaxation's first steps, and DFT finished it. No distortion of lower symmetry was looked for, except any that an order of spins or orbitals brings, so the crystal may be unstable against one.", "The hull is built from a list of measured and predicted phases of these elements, in the same method. Most of those were relaxed by a learned potential and then loosely by DFT, which in a few left the potential's cell as it was.", "In our tests the cohesive energies of 22 transition metals missed by 0.4 eV per atom on average, and a compound carries its elements' errors in proportion.", "The states at the Fermi level are averaged over about 0.1 eV.", "A label such as Se1 counts that element's sites, in the structure's order.", "The formation energy is relative to hcp Y (ferromagnetic in r²SCAN+rVV10, unlike the real metal; the moments lower that metal by about 40 meV per Y atom), hcp Sc (ferromagnetic in r²SCAN+rVV10, unlike the real metal; the moments lower that metal by about 40 meV per Sc atom) and trigonal Se.", "Our list of phases has no other structure of this formula, so none was compared."], "structure": {"cell": {"a": 11.394}, "sites": [["Y", "24d", 0, 0.25, 0.25], ["Sc", "4a", 0, 0, 0], ["Se", "8c", 0.25, 0.25, 0.25], ["Se", "24e", 0.2451, 0, 0]], "relaxed_in": "r²SCAN+rVV10", "before_relaxation": {"source": "a calculated one from the Alexandria database", "space_group": "Fm-3m", "cell": {"a": 11.476}, "sites": [["Y", "24d", 0, 0.25, 0.25], ["Sc", "4a", 0, 0, 0], ["Se", "8c", 0.25, 0.25, 0.25], ["Se", "24e", 0.2453, 0, 0]]}}, "values": {"formation_energy_eV_per_atom": -2.1, "energy_above_hull_meV_per_atom": 7, "cohesive_energy_eV_per_atom": 5.56, "band_gap_eV": 0.0, "states_at_fermi_level_per_eV_per_atom": 0.4, "unenhanced_sommerfeld_coefficient_mJ_per_K2_per_mol_of_atoms": 0.94, "density_g_per_cm3": 5.43, "volume_Å3_per_atom": 24.65, "magnetic_order": "none", "dimensions_of_bonding": 3, "is_polar": false, "nearest_neighbours_Å": {"Sc–Se": 2.79, "Y–Se": 2.85}, "neighbours": {"Y": "6 Se at 2.85 Å [YSe₆ octahedron]", "Sc": "6 Se at 2.79 Å [ScSe₆ octahedron]", "Se1": "6 Y at 2.85 Å", "Se2": "1 Sc at 2.79 Å and 4 Y at 2.85 Å"}, "lowest_mixture_of_other_formulas": [{"formula": "Y5Se6", "space_group": "C2/m", "share_of_atoms": 0.733, "formation_energy_eV_per_atom": -2.163, "structure_is_from": "Alexandria"}, {"formula": "ScSe", "space_group": "P6_3/mmc", "share_of_atoms": 0.133, "formation_energy_eV_per_atom": -1.866, "structure_is_by_analogy": true}, {"formula": "YSe", "space_group": "Fm-3m", "share_of_atoms": 0.133, "formation_energy_eV_per_atom": -2.041, "structure_is_from": "the Materials Project"}], "energy_above_that_mixture_meV_per_atom": 7}, "notes_on_the_results": {"notes": ["Through its 6 Se, Y shares edges with 8 Y and 2 Sc, and corners with 6 Y (Y–Se–Y 178 to 180°). Through its 6 Se, Sc shares edges with 12 Y.", "The ScSe in the mixture lies 33 meV per atom below a measured form, which is in space group Fm-3m (COD 1537916).", "The relaxed crystal is itself among the listed phases, one from Alexandria.", "No lower state came from starting with parallel or opposed spins. The first, coarse run had moments, which died in the relaxation."], "on_the_method": {"known_error": "On compounds with a large volume per atom in our tests, it missed measured formation enthalpies by 0.06 eV per atom and volumes by 1.7% on average. Its competing phases and elements may have used any of our builds. Put on one zero, their energies agreed within 0.13 meV per atom in nine of ten, but about one magnetic run in fifty ended in another state."}}, "run_times": {"relaxation_and_ground_state": ["The learned potential PET-MAD, first guess at the structure, which DFT may not use (15 atoms): 12 s on 4 vCPUs (AMD EPYC).", "r²SCAN+rVV10 single point, 8 runs (15 atoms): from 9 s (108 k-points, light settings) to 19 s (6×6×6 k-mesh) on 4 vCPUs, summing to 1.9 min.", "r²SCAN+rVV10 single point, 2 runs (30 atoms, spin-polarised, light settings): 18 s (64 k-points) and 19 s (54 k-points) on 16 vCPUs (AMD EPYC).", "r²SCAN+rVV10 relaxation, 2 runs (15 atoms, 5×5×5 k-mesh, spin-polarised, 5 steps): 9 to 14 s each on 16 vCPUs (AMD EPYC).", "r²SCAN+rVV10 single point with band energies (15 atoms, 5×5×5 k-mesh, bands at 29 k-points): 9 s on 16 vCPUs (AMD EPYC).", "Together these used 27 vCPU-minutes."]}}